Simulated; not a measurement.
{"formula": "ScMgNi2", "space_group": "P4/mmm", "property": "plasma frequency and Fermi velocity", "method": {"name": "r²SCAN", "program": "The DFT code and BoltzTraP2 26.3.1", "known_error": "In our tests on 28 metals, its plasma frequencies missed the measured ones by 13% in the median and were mostly too high, most of all in the magnets Fe and FeSn, at 1.7 and 2.6 times the measured."}, "notes": ["BoltzTraP2 interpolated the bands from 780 irreducible k-points. The sums over the Fermi surface are at 300 K, without spin–orbit coupling. The plasma frequency is Drude's, unscreened. All electrons are taken to have one mean free path λ, which isn't calculated. Correlations that make electrons heavier are left out."], "caution": "The crystal's structure or ground state is in some doubt; see the notes after the results.", "values": {"plasma_frequency_eV": 5.76, "rms_fermi_velocity_1e5_m_per_s": 5.79, "resistivity_times_mean_free_path_1e-16_ohm_m2": 8.94, "lowest_plasma_frequency_eV": 5.58, "highest_plasma_frequency_eV": 6.09, "resistivity_times_mean_free_path_along_best_axis_1e-16_ohm_m2": 7.47, "resistivity_times_mean_free_path_along_worst_axis_1e-16_ohm_m2": 9.91}, "structure": {"cell": {"a": 3.117, "c": 6.065}, "sites": [["Sc", "1a", 0, 0, 0], ["Mg", "1b", 0, 0, 0.5], ["Ni", "2h", 0.5, 0.5, 0.2506]], "relaxed_in": "r²SCAN", "starting_structure": "a calculated one from the Alexandria database"}, "ground_state": {"method": "r²SCAN", "program": "dft", "energy_above_hull_meV_per_atom": 74, "magnetic_order": "none"}, "notes_on_the_results": {"notes": ["The plasma frequency is 5.58 eV in the ab plane and 6.09 along c, with a root mean square of 5.76. On their own k-mesh, these sums have 0.56 states per eV and atom at the Fermi level.", "The resistivity times λ is 9.91 × 10⁻¹⁶ Ω m² in the ab plane and 7.47 along c, with a harmonic mean of 8.94.", "The remaining notes are on the crystal's structure and ground state.", "Another structure of this formula, one built by analogy in space group Fm-3m, lies 9 meV per atom below the crystal."]}, "run_times": {"this_property": ["r²SCAN single point with band energies, 5 runs (4 atoms, 810 k-points): from 8 s (bands at 126 k-points) to 16 s (bands at 320 k-points) on 4 vCPUs, summing to 51 s.", "BoltzTraP2, band interpolation and Boltzmann transport, 3 runs (4 atoms, 5 bands): from 15 s (126 irreducible k-points) to 17 s (780 irreducible k-points) on 4 vCPUs (AMD EPYC), summing to 47 s.", "Together these used 6.5 vCPU-minutes."]}}